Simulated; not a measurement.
{"formula": "Ni3GaB", "space_group": "P6_3/mmc", "property": "optical response and colour of a metal", "method": {"name": "r²SCAN", "program": "dft", "known_error": "In our tests on 21 metals, its reflectance near 633 nm missed the measured one by 4 percentage points in the median, but by 19 to 28 in copper, TiN and AuAl₂, and in an earlier test by 38 in VN."}, "notes": ["The spectrum is that of independent particles, without local fields or spin–orbit coupling. The free electrons' damping isn't calculated, but taken as 0.1 eV. The transitions between bands are smeared by 0.1 eV, and their lifetimes, which would smooth peaks and dips, are left out.", "A reflectance is a flat surface's at normal incidence, and the colour is that of its mirror reflection in daylight. They and ε are means over polarisations. The film is free-standing and has that mean ε, and the sunlight is AM1.5G. The sphere is far smaller than the wavelength, and a value for a range is a mean over photon energy.", "The lowest plasmon is taken as the first energy at which ε₁ rises through zero with an ε₂ under 2, or under 5 if that zero is sharp. The strongest peak of energy loss can lie far higher. Over 8 eV ε₁ often grazes zero, so the plasmon can be many eV wide, and another zero could have counted. Its energy hasn't been tested against measurement."], "structure": {"cell": {"a": 5.487, "c": 3.974}, "sites": [["Ni", "6h", 0.8185, 0.637, 0.25], ["Ga", "2c", "1/3", "2/3", 0.25], ["B", "2a", 0, 0, 0]], "relaxed_in": "r²SCAN", "starting_structure": "a calculated one from the Alexandria database"}, "values": {"unscreened_plasma_energy_of_free_electrons_eV": 4.16, "least_unscreened_plasma_energy_over_polarisations_eV": 4.02, "polarisation_of_plasmon_and_onset": "none, as they are those of the mean ε", "lowest_plasmon_eV": 17.21, "interband_onset_eV": null, "reflectance_percent": {"450 nm": 39, "550 nm": 43, "633 nm": 47, "650 nm": 49}, "permittivity_at_633_nm": {"ε1": -1.5, "ε2": 12}, "interband_ε2": {"0.5 eV": 45, "0.75 eV": 38, "1 eV": 43, "1.25 eV": 34, "1.5 eV": 18, "2 eV": 11, "3 eV": 9.2, "5 eV": 12}, "plasmonic_quality_−ε1/ε2_at_633_nm": 0.13, "colour_CIELAB": {"L*": 72, "a*": 1, "b*": 6, "C*": 6}, "sunlight_absorbed_by_an_opaque_piece_percent": 44, "daylight_through_a_10_nm_film_percent": 37, "width_of_hyperbolic_range_eV": 0.0, "absorption_of_a_small_sphere_in_water_um2_per_um3": {"400 to 700 nm": 20, "700 to 1350 nm": 6.2}, "mean_interband_ε2_from_800_to_2500_nm": 35}, "ground_state": {"method": "r²SCAN", "program": "dft", "energy_above_hull_meV_per_atom": 82, "magnetic_order": "none"}, "notes_on_the_results": {"notes": ["The free electrons' plasma energy is 4.16 eV (4.0 across c and 4.4 along c). The mean ε₁ first rises through zero at 2.11 eV, but with an ε₂ of 11 that is too damped to count as a plasmon. The lowest zero that is sharp, or has little loss, is the plasmon at 17.21 eV.", "Up to 8 eV, the mean ε₂ of the transitions between bands has a local peak of 12 at 5.1 eV. It is already over 1 at 0.3 eV, the lowest energy that is looked at, so no onset is given. A clear window, in which it stays under 1 just above the plasmon, is looked for only where the plasmon lies under 5 eV.", "At 633 nm, depending on the polarisation, it reflects 50% across c and 41% along c, a contrast of 10 points by the unrounded values.", "The absorption of a small sphere of it in water has no strong, clear peak between 0.5 and 5 eV. The sphere's plasmon needs ε₁ near −3.5 and a small ε₂.", "From 5.58 eV to 6.00 eV, ε₁ is negative for one polarisation and positive for another, and that is the widest of several such stretches. But to count as hyperbolic it has to be larger in size than ε₂ in both, and no such range is 0.05 eV wide. Within that stretch it comes nearest at 5.90 eV, where ε is −0.87 + 11i across c and 0.86 + 11i along c."]}, "run_times": {"this_property": ["r²SCAN single point with independent-particle optics (10 atoms, 704 k-points, 138 bands, k·p interpolation between the k-points): 88 s on 4 vCPUs (AMD EPYC)."]}}